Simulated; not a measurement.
{"formula": "Cu2HfTe2Se", "space_group": "C2/m", "property": "Bader charges", "method": {"name": "r²SCAN, with Bader's analysis of the density", "program": "our DFT code", "known_error": "In our tests on over 100 crystals, our DFT code's and VASP's mean charges of an element differed by 0.01 e in the median, and by about 0.3 e at most, in perchlorates, where our DFT code's match a calculation with all the electrons."}, "notes": ["Sites are numbered by element in the order of the structure's list, and are given only where an element's atoms differ by 0.05 e or more.", "A Bader charge is not an oxidation state: in a salt it's usually smaller, and in an alloy it also counts how the atoms share the space.", "Our own script averages the atoms' charges, and gives any maximum of the density on a bond between two like atoms of a non-metal or metalloid to those atoms.", "The values leave out spin–orbit coupling.", "The remaining notes are on the crystal's structure and ground state.", "The ground state's two gaps alone don't show whether spin–orbit coupling has inverted the bands.", "r²SCAN puts Cu's and Ag's filled d levels too high, so such a compound's gap is typically 0.6 to 1.1 eV too narrow, and can close."], "structure": {"cell": {"a": 20.429, "b": 4.021, "c": 7.226, "beta": 101.54}, "sites": [["Cu", "4i", 0.0511, 0, 0.1441], ["Cu", "4i", 0.2857, 0, 0.5787], ["Hf", "4i", 0.3557, 0, 0.9602], ["Te", "4i", 0.0741, 0, 0.8012], ["Te", "4i", 0.25, 0, 0.2158], ["Se", "4i", 0.4075, 0, 0.6716]], "relaxed_in": "r²SCAN", "starting_structure": "a calculated one from the Open Quantum Materials Database"}, "values": {"mean_charges_e": {"Cu": 0.21, "Hf": 1.82, "Te": -0.74, "Se": -0.76}, "charges_of_unlike_sites_e": {"Te1": -0.71, "Te2": -0.77}, "mean_basin_volumes_Å3": {"Cu": 14.7, "Hf": 14.4, "Te": 35.6, "Se": 30.3}}, "ground_state": {"method": "r²SCAN", "program": "our DFT code", "energy_above_hull_meV_per_atom": 32, "magnetic_order": "none"}, "run_times": {"this_property": ["Our DFT code, r²SCAN single point with Bader charges (12 atoms, 135 k-points): 48 s on 4 vCPUs (AMD EPYC)."]}}